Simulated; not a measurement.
{"formula": "La4FeGa", "space_group": "P-1", "property": "orbital make-up of the electronic states", "method": {"name": "r²SCAN, with Löwdin's projections of the states", "program": "our DFT code", "known_error": "In our tests on 61 crystals, our DFT code and VASP agreed within 0.05 eV on a centre and 1 point on a share nine times in ten, but another choice of orbitals often changes a share by 10 to 60% of itself, and typically moves a centre by 0.1 eV, or by 0.3 for an early metal's d and 0.7 for a metal's p."}, "notes": ["Our DFT code projects the states on free atoms' orbitals, made orthogonal by Löwdin's method, and our own script averages over energy, so counts and shares are approximate.", "A shell's centre is the mean energy of the middle 80% of its filled states, over all its element's atoms, and its marks are the means around their 10% and 90% points. Its count includes its share of the bonds, so a formally empty shell has one too.", "Energies are from the Fermi level, and states are counted down to −12 eV, or −17 for La 5d, Ga 4s and Ga 4p. A shell may have gaps between its marks, so its centre is a mean and needn't be a level. Weight in a distant band can pull a mark far out, and the centre too.", "Densities of states are of both spins, and are converged to about 5%, except beside narrow peaks and in dips. Those at the Fermi level are averaged over about 0.1 eV, so beside a steep edge they take in its tail.", "The rest of the states lies in shells that aren't named, such as most elements' outer s, or in no orbital, as between the atoms. Most metals' empty p shells aren't projected on, so their neighbours' counts and shares take in part of that weight.", "The d shell of La is wide enough to take in part of the neighbours' states, so its weight in the filled states and at the Fermi level can be too high.", "The f shell of La is empty in the free atom, so its count is mixed in from other states, and its weight in the filled states and at the Fermi level depends much on the projection.", "The remaining notes are on the crystal's structure and ground state.", "r²SCAN puts the magnetic metals Cr, Fe and Co too low in energy beside many of their compounds, so one that has been made can seem unstable, most of all where that element is among its competing phases.", "r²SCAN can give a metal moments that are too large, or that the real one lacks, and can choose the wrong order."], "caution": "The crystal's structure or ground state is in some doubt; see the notes after the results.", "structure": {"cell": {"a": 6.274, "b": 7.999, "c": 8.162, "alpha": 112.33, "beta": 99.89, "gamma": 102.16}, "sites": [["La", "2i", 0.0216, 0.4239, 0.2517], ["La", "2i", 0.1274, 0.8899, 0.2431], ["La", "2i", 0.3934, 0.2951, 0.6241], ["La", "2i", 0.413, 0.1857, 0.0583], ["Fe", "2i", 0.3016, 0.4994, 0.997], ["Ga", "2i", 0.2533, 0.8701, 0.6184]], "relaxed_in": "r²SCAN", "starting_structure": "a calculated one from the Alexandria database"}, "values": {"filled_shells": {"La 5d": {"electrons_per_atom": 2.3, "centre_eV": -1.3, "lower_mark_eV": -3.7, "upper_mark_eV": -0.3}, "La 4f": {"electrons_per_atom": 0.1, "centre_eV": -0.9, "lower_mark_eV": -2.6, "upper_mark_eV": -0.2}, "Fe 3d": {"electrons_per_atom": 6.7, "centre_eV": -2.44, "lower_mark_eV": -3.5, "upper_mark_eV": -0.7}, "Ga 4s": {"electrons_per_atom": 1.2, "centre_eV": -5.76, "lower_mark_eV": -6.0, "upper_mark_eV": -4.8}, "Ga 4p": {"electrons_per_atom": 2.1, "centre_eV": -1.22, "lower_mark_eV": -2.1, "upper_mark_eV": -0.4}}, "states_at_the_fermi_level_per_eV_per_atom": 0.83, "mean_states_per_eV_per_atom_in_ranges_from_the_fermi_level": {"−1.5 to 0 eV": 1.17, "−0.3 to 0 eV": 0.87, "0 to 0.3 eV": 0.98, "0 to 1.5 eV": 1.37}, "shares_at_the_fermi_level_percent": {"La 5d": 60, "Fe 3d": 12, "Ga 4p": 9, "La 4f": 8, "Ga 4s": 1, "the rest": 11}, "states_at_the_fermi_level_per_eV_per_atom_of_its_element": {"La 5d": 0.74, "La 4f": 0.097, "Fe 3d": 0.59, "Ga 4s": 0.03, "Ga 4p": 0.43}}, "ground_state": {"method": "r²SCAN", "program": "our DFT code", "energy_above_hull_meV_per_atom": 111, "magnetic_order": "antiferromagnetic", "kind_of_order_is_decided_in_this_method": false}, "notes_on_the_results": {"notes": ["Within 1.5 eV of the Fermi level the density of states, per eV and atom and averaged over about 0.1 eV, is highest (1.74) at the upper end of that range. Within 1.5 eV of the Fermi level it is lowest (0.82) at −0.05 eV.", "The remaining notes are on the crystal's structure and ground state.", "The crystal's relaxation began in space group C2/c with 12 atoms in the primitive cell, and didn't keep that symmetry.", "The magnetic order is undecided, since the lowest states are too close to rank with confidence."]}, "run_times": {"this_property": ["Our DFT code, r²SCAN single point with density of states (24 atoms, 90 k-points, 495-point k-mesh for the density of states, spin-polarised): 7.2 min on 16 vCPUs (AMD EPYC)."]}}